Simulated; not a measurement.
{"formula": "ZnGa2Se4", "space_group": "I-4", "property": "an insulator's gap by self-consistent GW, the same whatever the starting functional", "method": {"name": "QSGW, starting from the crystal as relaxed in r²SCAN", "program": "VASP 6.6.1; our DFT code", "as_run": ["QSGW, by VASP on top of our DFT code's G₀W₀, on the structure that r²SCAN relaxed in our DFT code, without spin–orbit coupling or phonons. Starting from HSE06, the levels and orbitals are iterated in both G and the screening."], "by_quantity": ["band gap, least direct gap: QSGW"], "in_general": "Quasiparticle self-consistent GW iterates the levels and orbitals until they reproduce themselves, so it doesn't depend on the starting functional. Its screening lacks the attraction between electrons and holes and is too weak, so its gaps were 0.55 eV wider than measured ones on average over 154 crystals (Großmann and colleagues, 2025). Spin–orbit coupling and phonons, which both narrow gaps, are left out. Our DFT code calculates the first step and VASP the further cycles. Our own scripts extrapolate the first step in plane waves and k-points, add the cycles' change, corrected for their coarse mesh, and interpolate onto denser bands."}, "notes": ["QSGW, by VASP on top of our DFT code's G₀W₀, on the structure that r²SCAN relaxed in our DFT code, without spin–orbit coupling or phonons. Starting from HSE06, the levels and orbitals are iterated in both G and the screening."], "values": {"band_gap_by_QSGW_in_eV": 3.35, "least_direct_gap_by_QSGW_in_eV": 3.35}, "structure": {"cell": {"a": 5.569, "c": 10.929}, "sites": [["Zn", "2a", 0, 0, 0], ["Ga", "2b", 0, 0, 0.5], ["Ga", "2c", 0, 0.5, 0.25], ["Se", "8g", 0.2362, 0.257, 0.6322]], "relaxed_in": "r²SCAN", "starting_structure": "a calculated one from the Materials Project"}, "notes_on_the_results": {"notes": ["Band gap by QSGW: 3.35 eV, direct, at Γ.", "Between the two edge states HSE06 gives a gap of 2.52 eV, one step of GW from it gives 3.10 and QSGW gives 3.35."], "on_the_method": {"caveats": ["The numerical error is about ±0.09 eV, its largest part from the first step's extrapolations."], "uncertainty_of_the_calculation": {"band gap": "0.09 eV"}}}, "run_times": {"this_calculation": ["Our DFT code, G₀W₀@HSE06 quasiparticle energies with their ground state (7 atoms, 16 k-points, 436 bands, 100 eV screening cutoff): 51 s on 4 vCPUs (Intel Xeon).", "Our DFT code, G₀W₀@HSE06 quasiparticle energies with their ground state (7 atoms, 32 k-points, 436 bands, 100 eV screening cutoff): 19 s on 16 vCPUs (AMD EPYC).", "Our DFT code, G₀W₀@r²SCAN quasiparticle energies with their ground state, 3 runs (7 atoms, 4 k-points): from 5 s (436 bands, 100 eV screening cutoff) to 16 s (879 bands, 165 eV screening cutoff) on 4 vCPUs (AMD EPYC), summing to 31 s.", "Our DFT code, G₀W₀@r²SCAN quasiparticle energies with their ground state (7 atoms, 4 k-points, 1,676 bands, 260 eV screening cutoff): 13 s on 16 vCPUs (AMD EPYC).", "Our DFT code, r²SCAN single point with band energies (7 atoms, 4×4×4 k-mesh, bands at 4 k-points): 4 s on 4 vCPUs (AMD EPYC)."]}}